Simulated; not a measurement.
{"formula": "K2CaCr2O8·2H2O", "space_group": "P-1", "property": "effective masses", "method": {"name": "r²SCAN without spin–orbit coupling or phonons, as the bare bands' conductivity masses, averaged over each edge's carriers at 300 K", "program": "The DFT code and BoltzTraP2 26.3.1"}, "notes": ["A carrier's mass is the harmonic mean over directions.", "The distance to the next band is the least at one k-point, among the states within 0.1 eV of the edge.", "A density-of-states mass gives the effective density of states at 300 K, and can lie under the conductivity mass where a band isn't parabolic.", "Coordinates of k are in the reciprocal axes of the conventional cell.", "The remaining notes are on the crystal's structure and ground state.", "In a chromate or an alkali metal's vanadate, the gap in r²SCAN can be too wide, as four were by 15 to 23% in our tests."], "caution": "Some of these results are doubtful; see the notes after them.", "structure": {"cell": {"a": 5.95, "b": 6.484, "c": 7.652, "alpha": 109.68, "beta": 95.81, "gamma": 109.93}, "sites": [["K", "2i", 0.358, 0.707, 0.2406], ["Ca", "1a", 0, 0, 0], ["Cr", "2i", 0.3239, 0.6492, 0.7561], ["O", "2i", 0.0666, 0.9669, 0.2918], ["O", "2i", 0.1115, 0.6752, 0.8758], ["O", "2i", 0.2427, 0.3657, 0.6166], ["O", "2i", 0.358, 0.8091, 0.6312], ["O", "2i", 0.4134, 0.2646, 0.0888], ["H", "2i", 0.0537, 0.1516, 0.6739], ["H", "2i", 0.1336, 0.1193, 0.4043]], "relaxed_in": "r²SCAN", "starting_structure": "a calculated one from the Open Quantum Materials Database"}, "values": {"electron_mass_mₑ": 7.0, "electron_masses_by_direction_mₑ": {"at 5° from [110]": 4.8, "at 12° from [1−10]": 7.9, "at 7° from the normal to the ab plane": 11}, "electron_density_of_states_mass_mₑ": 5.8, "effective_density_of_conduction_states_at_300_K_per_cm3": 3.5e+20, "conduction_bottom_at": "Γ", "distance_to_the_next_conduction_band_eV": 0.02, "hole_mass_mₑ": 9.8, "hole_masses_by_direction_mₑ": {"at 7° from the normal to the bc plane": 5.9, "at 14° from [011]": 11, "at 8° from [01−1]": 22}, "hole_density_of_states_mass_mₑ": 15, "effective_density_of_valence_states_at_300_K_per_cm3": 1.4e+21, "valence_top_at": "zone-boundary point k = (0.5, −0.5, 0)", "distance_to_the_next_valence_band_eV": 0.0}, "ground_state": {"method": "r²SCAN", "program": "dft", "energy_above_hull_meV_per_atom": 0, "magnetic_order": "none"}, "notes_on_the_results": {"on_the_method": {"known_error": "We have no test on bands as narrow as its electrons' and holes', whose masses depend strongly on the functional, and whose real carriers often hop as small polarons."}}, "run_times": {"this_property": ["r²SCAN single point with band energies, 5 runs (19 atoms, 48 k-points): from 9 s (bands at 14 k-points) to 16 s (bands at 320 k-points) on 16 vCPUs, summing to 62 s.", "r²SCAN single point with band energies (19 atoms, 48 k-points, bands at 1 k-point): 8 s on 4 vCPUs (AMD EPYC).", "BoltzTraP2, band interpolation and Boltzmann transport (19 atoms, 10 bands, 378 irreducible k-points): 9 s on 4 vCPUs (Intel Xeon).", "Together these used 18 vCPU-minutes."]}}